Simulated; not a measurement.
{"formula": "La2Pt3Al5", "space_group": "Cmc2_1", "property": "plasma frequency and Fermi velocity", "method": {"name": "r²SCAN", "program": "The DFT code and BoltzTraP2 26.3.1", "known_error": "In our tests on 28 metals, its plasma frequencies missed the measured ones by 13% in the median and were mostly too high, most of all in the magnets Fe and FeSn, at 1.7 and 2.6 times the measured."}, "notes": ["BoltzTraP2 interpolated the bands from 704 irreducible k-points. The sums over the Fermi surface are at 300 K, without spin–orbit coupling. The plasma frequency is Drude's, unscreened. All electrons are taken to have one mean free path λ, which isn't calculated. Correlations that make electrons heavier are left out."], "caution": "The crystal's structure or ground state is in some doubt; see the notes after the results.", "structure": {"cell": {"a": 4.373, "b": 25.729, "c": 6.89}, "sites": [["La", "4a", 0, 0.0196, 0], ["La", "4a", 0, 0.3238, 0.0365], ["Pt", "4a", 0, 0.1089, 0.7478], ["Pt", "4a", 0, 0.2735, 0.5545], ["Pt", "4a", 0, 0.4443, 0.7861], ["Al", "4a", 0, 0.1029, 0.3595], ["Al", "4a", 0, 0.2066, 0.8584], ["Al", "4a", 0, 0.2125, 0.2493], ["Al", "4a", 0, 0.3717, 0.5097], ["Al", "4a", 0, 0.4414, 0.164]], "relaxed_in": "r²SCAN", "starting_structure": "a calculated one from the Alexandria database"}, "values": {"plasma_frequency_eV": 2.9, "rms_fermi_velocity_1e5_m_per_s": 3.33, "resistivity_times_mean_free_path_1e-16_ohm_m2": 21.7, "lowest_plasma_frequency_eV": 1.49, "highest_plasma_frequency_eV": 4.3, "resistivity_times_mean_free_path_along_best_axis_1e-16_ohm_m2": 10.8, "resistivity_times_mean_free_path_along_worst_axis_1e-16_ohm_m2": 65.8}, "ground_state": {"method": "r²SCAN", "program": "dft", "energy_above_hull_meV_per_atom": 76, "magnetic_order": "none"}, "notes_on_the_results": {"notes": ["The plasma frequency is 4.30 eV along a, 2.13 along c and 1.49 along b, with a root mean square of 2.90. On their own k-mesh, these sums have 0.56 states per eV and atom at the Fermi level.", "The resistivity times λ is 10.8 × 10⁻¹⁶ Ω m² along a, 33.3 along c and 65.8 along b, with a harmonic mean of 21.7.", "The remaining notes are on the crystal's structure and ground state.", "Another structure of this formula, one built by analogy with a form of La₂Zn₃Al₅, in space group Ibam, lies 59 meV per atom below the crystal."]}, "run_times": {"this_property": ["r²SCAN single point with band energies, 7 runs (20 atoms, 120 k-points): from 42 s (bands at 108 k-points) to 3.2 min (bands at 704 k-points) on 16 vCPUs, summing to 12 min.", "BoltzTraP2, band interpolation and Boltzmann transport, 4 runs (20 atoms): from 3 s (11 bands, 108 irreducible k-points) to 8 s (12 bands, 704 irreducible k-points) on 4 vCPUs (AMD EPYC), summing to 20 s.", "Together these used 3.2 vCPU-hours."]}}